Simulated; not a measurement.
{"formula": "KInP2S7", "space_group": "C2", "property": "core-level shift in X-ray photoemission", "of": {"line": "K 2p", "reference": "potassium, in space group 229"}, "method": {"name": "r²SCAN without spin–orbit coupling, with a core electron taken out of one atom in a supercell of 33 atoms, and the valence electrons relaxed (ΔSCF). Our own script subtracts the reference crystal's result", "program": "VASP 6.6.1, with our DFT code and pydefect 0.10.1 for a charged supercell's images", "known_error": "In our tests on 31 lines of mostly covalent crystals with a gap and no oxygen or halogen, it missed the measured shifts by 0.3 eV on average, usually too high, and by about 0.9 in diamond, AlN and ZnS, while in ionic oxides most shifts were about 1 eV too high."}, "notes": ["The hole leaves the supercell charged. The screening part includes a correction of +0.49 eV for its periodic images, with the electrons' permittivity of 3.8 to 5.0 that our DFT code gives in r²SCAN.", "Counted from the valence band's top, as the known error's measurements of such crystals are too, a shift tells as much of that top as of the atom's charge. Counted from the Fermi level, as most spectra are, the line would lie higher by up to that top's real distance from the conduction band. The top is r²SCAN's, whose error differs between kinds of state, so a small shift between two crystals with unlike tops may be the functional's.", "A positive shift is a higher binding energy than the reference's. The initial-state part is from the level's depth in the ground state, and the screening part is positive where the hole is screened less well than in the reference. Satellites, vibrations and surfaces are left out.", "The level's depth is from the crystal's own cell, and the screening part from two runs of the supercell with the same settings, with the hole and without. There the hole's atom is a species of its own, and the others may have softer PAW files.", "The reference was calculated at its measured structure.", "The remaining notes are on the crystal's structure and ground state.", "The gap in r²SCAN is typically 20 to 30% too narrow, by our tests."], "values": {"binding_energy_from_the_valence_band_top_eV": 292.91, "binding_energy_shift_eV": -1.69, "initial_state_part_eV": -3.09, "screening_part_eV": 1.4, "counted_from": "the valence band's top", "reference_counted_from": "the Fermi level"}, "structure": {"cell": {"a": 8.796, "b": 10.097, "c": 6.415, "beta": 98.08}, "sites": [["K", "2a", 0, 0, 0], ["In", "2b", 0, 0.5846, 0.5], ["P", "4c", 0.2003, 0.2471, 0.586], ["S", "2b", 0, 0.1257, 0.5], ["S", "4c", 0.1493, 0.4095, 0.748], ["S", "4c", 0.1726, 0.6248, 0.2072], ["S", "4c", 0.197, 0.772, 0.6721]], "relaxed_in": "r²SCAN", "starting_structure": "a measured one from the Crystallography Open Database"}, "ground_state": {"method": "r²SCAN", "program": "our DFT code", "energy_above_hull_meV_per_atom": 0, "magnetic_order": "none"}, "run_times": {"this_property": ["Our DFT code, r²SCAN DFPT permittivity and Born charges with their ground state (11 atoms, 75 k-points, further k-points of its own for the field's response): 19 s on 16 vCPUs (AMD EPYC).", "pydefect, image-charge correction: 2 s on 4 vCPUs (AMD EPYC).", "Its runs, timed or not, include those on its reference."]}}